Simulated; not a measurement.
{"formula": "Ca2Pd2Hg", "space_group": "Immm", "property": "relaxed structure and formation energy", "method": {"name": "r²SCAN", "program": "our DFT code", "known_error": "On alloys and other crystals with few anions or none in our tests, it missed measured formation enthalpies by 0.05 eV per atom and volumes by 1.5% on average. Its competing phases and elements may have used any of our builds. Put on one zero, their energies agreed within 0.13 meV per atom in nine of ten, but about one magnetic run in fifty ended in another state."}, "notes": ["A learned potential took the relaxation's first steps, and DFT finished it. No distortion of lower symmetry was looked for, except any that an order of spins or orbitals brings, so the crystal may be unstable against one.", "The values with spin–orbit coupling rest on a further run, with no atom moved. All the others leave it out. In our tests on six compounds, our DFT code and VASP differed by 0.01 eV per atom on average in the coupling's effect on the formation energy.", "The hull is built from a list of measured and predicted phases of these elements, in the same method. Most of those were relaxed by a learned potential and then loosely by DFT, which in a few left the potential's cell as it was.", "In our tests the cohesive energies of 22 transition metals missed by 0.4 eV per atom on average, and a compound carries its elements' errors in proportion.", "The states at the Fermi level are averaged over about 0.1 eV.", "Our list of phases has no other structure of this formula, so none was compared."], "structure": {"cell": {"a": 4.511, "b": 5.877, "c": 8.494}, "sites": [["Ca", "4i", 0, 0, 0.298], ["Pd", "4g", 0, 0.2719, 0], ["Hg", "2b", 0, 0.5, 0.5]], "relaxed_in": "r²SCAN", "before_relaxation": {"source": "a calculated one, made by putting other elements into a structure from the Materials Project or the Crystallography Open Database and relaxing it with the learned potential PET-OMat", "space_group": "Immm", "cell": {"a": 4.541, "b": 5.96, "c": 8.611}, "sites": [["Ca", "4i", 0, 0, 0.2976], ["Pd", "4g", 0, 0.2746, 0], ["Hg", "2b", 0, 0.5, 0.5]]}}, "values": {"formation_energy_eV_per_atom": -0.702, "energy_above_hull_meV_per_atom": 0, "cohesive_energy_eV_per_atom": 3.27, "band_gap_eV": 0.0, "states_at_fermi_level_per_eV_per_atom": 0.41, "unenhanced_sommerfeld_coefficient_mJ_per_K2_per_mol_of_atoms": 0.96, "density_g_per_cm3": 7.28, "volume_Å3_per_atom": 22.52, "magnetic_order": "none", "formation_energy_with_spin_orbit_eV_per_atom": -0.72, "band_gap_with_spin_orbit_eV": 0.0, "states_at_fermi_level_with_spin_orbit_per_eV_per_atom": 0.42, "dimensions_of_bonding": 3, "is_polar": false, "nearest_neighbours_Å": {"Pd–Pd": 2.68, "Pd–Hg": 2.76, "Ca–Pd": 2.99}, "neighbours": {"Ca": "6 Pd (2 at 2.99 and 4 at 3.14 Å), 4 Hg (2 at 3.39 and 2 at 3.40 Å) and 1 Ca at 3.43 Å", "Pd": "2 Pd at 2.68 and 3.20 Å, 2 Hg at 2.76 Å and 6 Ca (2 at 2.99 and 4 at 3.14 Å)", "Hg": "4 Pd at 2.76 Å and 8 Ca (4 at 3.39 and 4 at 3.40 Å) [distorted icosahedron]"}, "lowest_mixture_of_other_formulas": [{"formula": "Ca3Pd3Hg", "space_group": "Cmcm", "share_of_atoms": 0.7, "formation_energy_eV_per_atom": -0.682, "structure_is_from": "Alexandria"}, {"formula": "CaPdHg", "space_group": "P-62m", "share_of_atoms": 0.3, "formation_energy_eV_per_atom": -0.657, "structure_is_from": "OQMD"}], "energy_above_that_mixture_meV_per_atom": -27}, "notes_on_the_results": {"notes": ["The formation energy is relative to fcc Ca, fcc Pd (ferromagnetic in r²SCAN, unlike the real metal; the moments lower that metal by about 10 meV per Pd atom) and solid Hg.", "The relaxed crystal is itself among the listed phases, one built by analogy with a form of Ca₂Pd₂Cd.", "No lower state came from starting with parallel spins."]}, "run_times": {"relaxation_and_ground_state": ["Our DFT code, r²SCAN single point, 5 runs (5 atoms): from 10 s (288 k-points, spin-polarised, light settings) to 22 s (864 k-points) on 4 vCPUs (Intel Xeon), summing to 71 s.", "Our DFT code, r²SCAN relaxation (5 atoms, 384 k-points, 5 steps): 21 s on 4 vCPUs (Intel Xeon).", "Our DFT code, r²SCAN relaxation (5 atoms, 864 k-points, 4 steps): 11 s on 16 vCPUs (Intel Xeon).", "Our DFT code, r²SCAN single point with band energies (5 atoms, 576 k-points, bands at 322 k-points): 9 s on 16 vCPUs (Intel Xeon).", "Our DFT code, r²SCAN single point with density of states (5 atoms, 256 k-points, 2,048-point k-mesh for the density of states): 22 s on 4 vCPUs (Intel Xeon).", "Our DFT code, r²SCAN+SOC single point with density of states (5 atoms, 256 k-points, 2,048-point k-mesh for the density of states): 23 s on 16 vCPUs (Intel Xeon).", "Together these used 19 vCPU-minutes."]}}